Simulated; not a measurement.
{"formula": "NaHF2", "space_group": "Pnnm", "property": "band gap under pressure", "method": {"name": "r²SCAN, from cells of slightly less and more volume with the shape and atoms relaxed, at 0 K", "program": "dft", "known_error": "In our tests of r²SCAN on nine mostly stiff crystals without moments, the gap's dE/d ln V was on average 1.0 eV from the measured one and its dE/dP 7 meV per GPa, though a soft crystal's error per GPa can be many times that."}, "notes": ["The remaining notes are on the crystal's structure and ground state.", "The gap of a halide in r²SCAN is typically 25 to 35% too narrow, by our tests."], "values": {"gap_slope_with_pressure_meV_per_GPa": 110, "gap_slope_with_log_volume_eV": -3.98, "least_direct_gap_slope_with_log_volume_eV": -4.22, "hydrostatic_bulk_modulus_GPa": 36.2}, "structure": {"cell": {"a": 4.689, "b": 5.495, "c": 3.378}, "sites": [["Na", "2a", 0, 0, 0], ["H", "2c", 0, 0.5, 0], ["F", "4g", 0.1989, 0.3819, 0]], "relaxed_in": "r²SCAN", "starting_structure": "a calculated one from the Materials Cloud three-dimensional crystals database, as copied in the data set Massive Atomic Diversity"}, "ground_state": {"method": "r²SCAN", "program": "dft", "energy_above_hull_meV_per_atom": 0, "band_gap_eV": 8.11, "magnetic_order": "none"}, "notes_on_the_results": {"notes": ["With 2% less and more volume (steps of 0.02 in ln V), and the shape and atoms relaxed, the pressure changes by +0.76 and −0.69 GPa, which is a bulk modulus of 36.2 GPa. Each 1% of volume changes a by 0.19%, b by 0.31% and c by 0.49%.", "The r²SCAN gap changes by +80 meV when squeezed and by −79 meV when stretched, so dE/d ln V is −3.98 eV and dE/dP is 110.0 meV per GPa.", "The least direct gap changes by +85 meV when squeezed and by −84 meV when stretched, so its dE/d ln V is −4.22 eV and its dE/dP is 116.8 meV per GPa."]}, "run_times": {"this_property": ["r²SCAN relaxation in a fixed cell, 6 runs (8 atoms, 420 k-points): from 5 s (1 step) to 8 s (3 steps) on 16 vCPUs (AMD EPYC), summing to 39 s.", "r²SCAN single point with band energies, 3 runs (8 atoms, bands at 80 k-points): from 6 s (120 k-points) to 6 s (96 k-points) on 4 vCPUs (AMD EPYC), summing to 18 s.", "Together these used 12 vCPU-minutes."]}}